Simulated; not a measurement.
{"title": "HF breaking the Si–N back bond (to *NH) of (*N)₂(*NH)Si(SH), on β-Si₃N₄(0001) with 6.0 NH₂ and 6.0 NH per nm²", "sort": "cleavage of a back bond", "process": "chemical etching, by neutral molecules or atoms in a vacuum, with no ions, light or solvent", "equation": "(*N)₂(*NH)Si(SH) + HF(g) → (*N)₂SiF(SH) + *NH₂", "notation": "A star marks an atom that is bound to the rest of the solid, a dot a dangling bond, and (g) one molecule or atom in the gas.", "surface": "β-Si₃N₄(0001) with 6.0 NH₂ and 6.0 NH per nm². On the reacting Si atom, SH took the place of NH₂.", "molecules": ["HF, hydrogen fluoride"], "series": [{"series": "A molecule breaks one of a surface atom's bonds (the proton's relay: none; the surface: β-Si₃N₄(0001) with 6.0 NH₂ and 6.0 NH per nm²; the site: 1; the bond: to *NH (a back bond); the atom's end groups: (SH); the atom's bonds to the solid: 3)", "what_changes": "the etchant", "here": "HF"}, {"series": "A molecule breaks one of a surface atom's bonds (the etchant: HF; the surface: β-Si₃N₄(0001) with 6.0 NH₂ and 6.0 NH per nm²; the site: 1; the bond: to *NH (a back bond); the atom's end groups: (SH); the atom's bonds to the solid: 3)", "what_changes": "the proton's relay", "here": "none"}, {"series": "A molecule breaks one of a surface atom's bonds (the etchant: HF; the proton's relay: none; the surface: β-Si₃N₄(0001) with 6.0 NH₂ and 6.0 NH per nm²; the site: 1; the bond: to *NH (a back bond); the atom's bonds to the solid: 3)", "what_changes": "the atom's end groups", "here": "(SH)"}, {"series": "A molecule breaks one of a surface atom's bonds (the etchant: HF; the proton's relay: none; the atom's end groups: (SH); the atom's bonds to the solid: 3; the kind of bond: one to the solid)", "what_changes": "the surface and its site, and where an atom has unlike bonds the one that breaks", "here": "β-Si₃N₄(0001) with 6.0 NH₂ and 6.0 NH per nm²; site 1; (*N)₂(*NH)Si(SH); bond to *NH (a back bond)"}], "method": {"slab": "The slab was cut from the bulk crystal, with five atomic planes. Its lowest layers are held at the bulk's places, and their cut bonds are capped with H. Its top was annealed with the learned potential PET-MAD-S 1.6, and r²SCAN+rVV10 then chose among several forms. For this record DFT relaxed all but the 60 held atoms of the slab's 158 (Si₄₅N₆₈H₄₄S), in a periodic cell of 13.16 by 13.16 Å at 120° (1.50 nm²) that is 25 Å high. The cell's sides and the held atoms' places were set beforehand, with our DFT code, another plane-wave PAW code.", "dft": "Plane-wave PAW DFT in VASP 6.6.1, with a cutoff of 500 eV, the Γ point alone, Gaussian smearing of 0.01 eV and a dipole correction. Each gas is one molecule in a box, at the same cutoff. The PAW datasets are VASP's F_GW_new, H_GW, N_GW_new, S_h and Si, whose projectors are applied in real space on slabs. Structures were converged on r²SCAN+rVV10's own forces, to 0.03 eV/Å unless a doubt says otherwise, by our optimiser, in which a learned potential only chooses the next point. Each energy is then a single point from a fresh start, with its total moment held at a whole number. Where a closed shell on a slab had orbitals that polarise easily, or a narrow gap, a start with opposed moments was tried too, and a triplet if that won, if the gap was narrow or, in r²SCAN+rVV10, if one atom had filled and empty levels close together. A molecule with a small gap was tried at other total moments. Other methods began from r²SCAN+rVV10's moments, and on a slab kept an open shell's total. The lowest state is given, and that search can miss a lower one. The values in HSE06-D3(BJ), rev-vdW-DF2 and RPBE are such single points on r²SCAN+rVV10's structures, and not those methods' own minima or saddles. RPBE has no dispersion term, so can put a state that dispersion binds, as it does a large adsorbed molecule, far too high. Short launches in RPBE start each run, seed its spins, and print the charges of r²SCAN+rVV10's orbitals, which they then hold still. Their energies and forces, of which VASP can warn, aren't used. HSE06's exact exchange is on VASP's coarser grid (PRECFOCK = Fast), which by an estimate puts about 1% of such cases off by 0.02 to 0.05 eV, or over 10% of a small value.", "search": "Paths were searched with the potential PET-MAD (PET-MAD-S 1.6, learned from r²SCAN without spin), with D3(BJ) added. From 1 choice of reacting atoms it relaxed 164 poses with the bonds half made, tried to climb from 17 of them to saddles, and drove the bonds from 42 other starts, and found 1 path. 2 of the lowest paths were then tried in DFT. The record gives one that runs downhill from the gas if there is one, and otherwise the lowest, preferring those without side reactions. Each saddle has a negative curvature in DFT, and was followed down on both sides. A lower path, or another reaction altogether, may exist. Any barrier between the gas and the path's start wasn't searched for in DFT. Beside those counts, a second search from 31 new starts, with another learned potential, offered DFT one further path. The path that is given came from it. The lowest product was also sought by a second search, from new starts. Adsorbed forms were then sought again, by 228 relaxations on PET-MAD, this time also keeping those in which a proton passes to a base. Some began on the nearby NH₂ groups, which was only tried for hydrogen halides. DFT relaxed none of the new forms.", "clusters": "A value “on a cluster” is the slab's in HSE06-D3(BJ), plus the named method's less HSE06-D3(BJ)'s on H17FN6SSi4, which is cut from each structure around the reacting atoms, with H on its 11 cut bonds. A gas is its own cluster. Those runs are PySCF's, all-electron and scalar-relativistic (X2C), with density fitting and no counterpoise correction. The functionals are in x2c-TZVPPall with added diffuse functions, and the VV10 and rVV10 terms are evaluated on densities that were converged without them. Whatever the cluster leaves out, such as most of a molecule's binding by dispersion, stays the hybrid's. As a test of the cut, the change from r²SCAN+rVV10 to HSE06-D3(BJ) in the barrier differs by 0.04 eV between cluster and slab, or 2% of that value. In six steps of deposition, ωB97M-V's values on a cluster lay a mean 0.07 eV (6%) from its values on the whole slab in our DFT code, mostly binding more, and 0.19 eV (25%) for one adsorption.", "zero_point_terms": "They are harmonic, from the vibrations of 10 atoms at and around the reacting bonds, with all the others held. DFT's are from central differences of 0.03 Å, which soften the turning of an X–H, so that a free H₂'s or HF's reads up to about 200i cm⁻¹. "}, "known_errors": ["Where 17 saddles from the same search were set against experiments, mostly for small molecules on silicon and metals, r²SCAN+rVV10's energy from the gas was off by 0.38 eV on average (70% of their mean size), and too low in 16. Against seven measured activation energies of eliminations from silanes, halodisilanes and germanes in the gas, r²SCAN+rVV10 with zero-point terms was off by 0.18 eV on average (8%), and missed our mark on the changes between like reactions (0.28 eV off, or about 100% of their mean size). On those molecules ωB97M-V (7%) and CCSD(T) (5%) met our marks. The highest step of one atom's removal didn't predict the measured activation energies of eight whole etches of Si and SiO₂, and missed our mark. Three of those, all by halogens or their atoms, had a stage for which no path to a stable product was found, and the other five were off by 0.8 eV on average (about 80%). These checks, and any counts of repeated searches, are from calculations in our DFT code, another code. The quickest 26 of 28 steps that were searched afresh in both codes had the same sort of outcome, though in one a search found only a part of the path. Their r²SCAN+rVV10 barriers and other energies differed by a mean 0.018 eV (under 2%), and by at most 0.05 eV but for two reaction energies (0.13 and 0.28 eV), whose searches probably found different products. The other 2 weren't compared.", "In a random 44 steps with a whole barrier, a harder search from another seed moved that by a mean 0.04 eV (3%), and lowered no highest saddle by over 0.05 eV, but in two it found only a barrier 0.3 or 0.5 eV (5 or 48%) higher. Of eight with a partial or stray path, it lowered one by 1.05 eV (75% of those barriers' mean). Of 11 with no barrier, it gave a saddle in one. ", "Energies are electronic ones, extrapolated to no smearing, with no zero-point, thermal or entropy terms and no spin–orbit coupling. They hold for this slab and coverage, and the slab's size wasn't varied for this case.", "A lower adsorbed form may still lie nearby. "], "doubts": ["The crystal's own narrow channels run straight through the slab, to its held back."], "reacting_bonds": {"mechanism_searched": "The reacting Si atom gains F, and the N atom from which it parts gains H.", "site_and_mechanism": "directly", "bonds_to_form": ["Si85–F159", "N99–H160"], "bonds_to_break": ["F159–H160", "Si85–N99"]}, "outcome": "Three saddles were found on the path. Its path passes a lower adduct in which the bond stays as a dative one (intermediate 2, 0.52 eV below the product in r²SCAN+rVV10), and like steps that are written as additions stop at that adduct.", "values": [{"quantity": "barrier", "definition": "The energy of saddle 3 less that of the path's start. It's the path's largest rise from a minimum to a later saddle.", "eV": {"r²SCAN+rVV10": 2.1, "HSE06-D3(BJ)": 2.18, "rev-vdW-DF2": 2.09, "RPBE": 2.29, "ωB97M-V on a cluster": 2.13}}, {"quantity": "saddle's energy from the gas", "definition": "The energy of saddle 3 less that of the reactants apart. It's negative where the saddle lies below the gas's level.", "eV": {"r²SCAN+rVV10": 1.35, "HSE06-D3(BJ)": 1.5, "rev-vdW-DF2": 1.4, "RPBE": 1.89, "ωB97M-V on a cluster": 1.44}}, {"quantity": "reverse barrier", "definition": "The energy of saddle 1 less that of intermediate 1. It's the largest such rise on the way back from the path's end.", "eV": {"r²SCAN+rVV10": 0.97, "HSE06-D3(BJ)": 0.9, "rev-vdW-DF2": 0.94, "RPBE": 0.86, "ωB97M-V on a cluster": 0.89}}, {"quantity": "adsorption energy", "definition": "The energy of the path's start less that of the reactants apart. It's negative where the gas binds, before it reacts. Only places near the reacting sites were searched.", "eV": {"r²SCAN+rVV10": -0.74, "HSE06-D3(BJ)": -0.68, "rev-vdW-DF2": -0.69, "RPBE": -0.4, "ωB97M-V on a cluster": -0.69}}, {"quantity": "reaction energy", "definition": "The energy of the path's end less that of the reactants apart. It's negative where the step releases energy. The product is the minimum in which this path ends, and may not be the lowest.", "eV": {"r²SCAN+rVV10": 1.31, "HSE06-D3(BJ)": 1.43, "rev-vdW-DF2": 1.35, "RPBE": 1.8, "ωB97M-V on a cluster": 1.42}}, {"quantity": "reaction energy to the lowest product found", "definition": "The same equation's energy, to the lowest product of a separate search over sites and conformers, which a learned potential proposed and DFT relaxed. No path to that product was calculated. This case's series take this value. Its route or site: directly. In it Si85 is bonded to F159, N94, N79, N100 and S157; N99 is bonded to H160, H132 and Si72; F159 is bonded to Si85; H160 is bonded to N99. The lowest product also has Si85–N100 formed, which its energy includes.", "eV": {"r²SCAN+rVV10": 1.2, "HSE06-D3(BJ)": 1.34, "rev-vdW-DF2": 1.24, "RPBE": 1.69}, "agreement": "The slab's 3 methods with dispersion agree on the sign, and span 0.14 eV, or 12% of r²SCAN+rVV10's value. RPBE, without dispersion, has the same sign as r²SCAN+rVV10."}], "rate_constants": {"about": "log₁₀ of rates in s⁻¹ over one saddle at one site, by harmonic transition-state theory. Each takes its method's energies, and r²SCAN+rVV10's quantum vibrations of the atoms that the zero-point terms cover, with those under 50 cm⁻¹ raised to that. The spread is that of the methods with dispersion. It isn't the whole error, since tunnelling, other paths, anharmonic motion and the other atoms' entropy are left out. None is given where a barrier is too low for the theory, or from a molecule that the method binds by under 3kT. They haven't been checked against measurements, and aren't rates of growth or etching.", "tables": [{"of": "Backwards from intermediate 1 over saddle 1.", "rates": [{"celsius": 25, "log10_per_second": {"r²SCAN+rVV10": -3.8, "HSE06-D3(BJ)": -2.8, "rev-vdW-DF2": -3.4, "RPBE": -2.0, "ωB97M-V on a cluster": -2.4}, "spread_in_decades": 1.4}, {"celsius": 250, "log10_per_second": {"r²SCAN+rVV10": 3.4, "HSE06-D3(BJ)": 4.0, "rev-vdW-DF2": 3.7, "RPBE": 4.5, "ωB97M-V on a cluster": 4.2}, "spread_in_decades": 0.8}, {"celsius": 600, "log10_per_second": {"r²SCAN+rVV10": 7.3, "HSE06-D3(BJ)": 7.7, "rev-vdW-DF2": 7.5, "RPBE": 7.9, "ωB97M-V on a cluster": 7.8}, "spread_in_decades": 0.5}]}]}, "notes": ["Where two minima follow each other on the path, the saddle between them wasn't located. They can differ in conformation or in bonding."], "states": {"about": "All of these are r²SCAN+rVV10's, unless a key names another method. An atom's number is its place in the cell, and a bonded neighbour is any atom within about 1.3 times the sum of the covalent radii, which at a saddle can be a mere contact. Energies count from the surface before the step, with any arriving gas far away. An imaginary wavenumber is from DFT's curvature along a direction that the optimiser's model gave, so its size is roughly a lower limit. Stiff vibrations are the harmonic ones above 1300 cm⁻¹, of the atoms around the reacting bonds alone. A slab's gap and edges are those of the whole thin slab at its k-points, surface states and underside included, so they aren't the material's own. Where a molecule has no bound empty level, its LUMO is a state of its box. The dipole is the whole cell's, and is positive where its positive end is on top. Bader's charges are from VASP's smooth valence density, in basins that critic2 found, and in tests lay up to 0.23 e from those of our DFT code (about 6% of Si's, and 10% of H's). ", "in_order": [{"state": "the surface before the step", "is": "a minimum", "lengths_Å": {"Si85–N99": 1.7}, "stiff_vibrations_per_cm": [2632, 3404], "bonded_neighbours_Å": {"Si85": "N99 1.70, N94 1.72, N79 1.73, S157 2.16", "N99": "H132 1.02, Si85 1.70, Si72 1.71"}, "bader_charges_e": {"Si85": 3.0, "N99": -2.02}, "gap_eV": {"r²SCAN+rVV10": 3.91, "HSE06-D3(BJ)": 4.36}, "band_edges_from_the_vacuum_eV": {"r²SCAN+rVV10": {"highest_filled": -4.55, "lowest_empty": -0.64}, "HSE06-D3(BJ)": {"highest_filled": -5.16, "lowest_empty": -0.8}}, "dipole_e_Å": 0.5, "angles_deg": {"Si85–N99–Si72": 128}}, {"state": "the arriving gas", "is": "a molecule of HF", "lengths_Å": {"F159–H160": 0.92}, "stiff_vibrations_per_cm": [4055], "bonded_neighbours_Å": {"F159": "H160 0.92", "H160": "F159 0.92"}, "bader_charges_e": {"F159": -0.77, "H160": 0.77}, "homo_lumo_gap_eV": {"r²SCAN+rVV10": 9.72, "HSE06-D3(BJ)": 10.73}}, {"state": "the path's start", "is": "a minimum", "energy_eV": -0.74, "lengths_Å": {"Si85–F159": 5.87, "N99–H160": 3.66, "F159–H160": 1.03, "Si85–N99": 1.71}, "stiff_vibrations_per_cm": [2044, 2628, 3329], "bonded_neighbours_Å": {"Si85": "N99 1.71, N94 1.72, N79 1.73, S157 2.16", "N99": "H132 1.02, Si85 1.71, Si72 1.71", "F159": "H160 1.03", "H160": "F159 1.03"}, "bader_charges_e": {"Si85": 3.0, "N99": -2.02, "F159": -0.81, "H160": 0.69, "sum over the atoms from the gas": -0.13}, "gap_eV": {"r²SCAN+rVV10": 4.16, "HSE06-D3(BJ)": 4.69}, "dipole_e_Å": 0.15}, {"state": "saddle 1", "is": "a saddle", "energy_eV": 0.72, "lengths_Å": {"Si85–F159": 3.42, "N99–H160": 1.04, "F159–H160": 1.77, "Si85–N99": 1.82}, "angles_deg": {"H160–F159–Si85": 39, "N99–Si85–F159": 46, "F159–H160–N99": 126, "Si85–N99–H160": 105}, "imaginary_wavenumber_per_cm": 375, "stiff_vibrations_per_cm": [1478, 2624, 3069, 3160], "bonded_neighbours_Å": {"Si85": "N94 1.69, N79 1.72, N99 1.82, S157 2.12", "N99": "H132 1.04, H160 1.04, Si72 1.81, Si85 1.82", "F159": "none", "H160": "N99 1.04"}, "bader_charges_e": {"Si85": 2.97, "N99": -1.87, "F159": -0.83, "H160": 0.57, "sum over the atoms from the gas": -0.27}, "gap_eV": {"r²SCAN+rVV10": 4.4, "HSE06-D3(BJ)": 4.95}, "dipole_e_Å": -0.19}, {"state": "intermediate 1", "is": "a minimum", "energy_eV": -0.24, "lengths_Å": {"Si85–F159": 4.11, "N99–H160": 1.08, "F159–H160": 2.7, "Si85–N99": 1.8}, "stiff_vibrations_per_cm": [1357, 1548, 2504, 2532, 2801], "bonded_neighbours_Å": {"Si85": "N94 1.69, N79 1.73, N99 1.80, S157 2.13", "N99": "H132 1.06, H160 1.08, Si85 1.80, Si72 1.80", "F159": "none", "H160": "N99 1.08"}, "bader_charges_e": {"Si85": 2.98, "N99": -1.9, "F159": -0.83, "H160": 0.52, "sum over the atoms from the gas": -0.32}, "gap_eV": {"r²SCAN+rVV10": 4.38, "HSE06-D3(BJ)": 4.93}, "dipole_e_Å": -0.04}, {"state": "saddle 2", "is": "a saddle", "energy_eV": 0.91, "lengths_Å": {"Si85–F159": 2.35, "N99–H160": 1.06, "F159–H160": 2.3, "Si85–N99": 1.82}, "angles_deg": {"H160–F159–Si85": 62, "N99–Si85–F159": 70, "F159–H160–N99": 84, "Si85–N99–H160": 109}, "stiff_vibrations_per_cm": [1578, 2553, 2756, 3144], "bonded_neighbours_Å": {"Si85": "N94 1.71, N79 1.79, N99 1.82, S157 2.15", "N99": "H132 1.04, H160 1.06, Si72 1.79, Si85 1.82", "F159": "none", "H160": "N99 1.06"}, "bader_charges_e": {"Si85": 2.96, "N99": -1.85, "F159": -0.82, "H160": 0.53, "sum over the atoms from the gas": -0.29}, "gap_eV": {"r²SCAN+rVV10": 4.08, "HSE06-D3(BJ)": 4.61}, "dipole_e_Å": 0.08}, {"state": "intermediate 2", "is": "a minimum", "energy_eV": 0.68, "lengths_Å": {"Si85–F159": 1.76, "N99–H160": 1.06, "F159–H160": 2.24, "Si85–N99": 1.88}}, {"state": "intermediate 3", "is": "a minimum", "energy_eV": 0.75, "lengths_Å": {"Si85–F159": 1.75, "N99–H160": 1.02, "F159–H160": 2.26, "Si85–N99": 1.92}}, {"state": "saddle 3", "is": "a saddle", "energy_eV": 1.35, "lengths_Å": {"Si85–F159": 1.67, "N99–H160": 1.0, "F159–H160": 1.82, "Si85–N99": 2.65}, "angles_deg": {"H160–F159–Si85": 90, "N99–Si85–F159": 60, "F159–H160–N99": 107, "Si85–N99–H160": 68}, "stiff_vibrations_per_cm": [1574, 2623, 3473, 3620], "bonded_neighbours_Å": {"Si85": "F159 1.67, N94 1.72, N79 1.79, N100 2.35, S157 2.32", "N99": "H160 1.00, H132 1.01, Si72 1.67", "F159": "Si85 1.67", "H160": "N99 1.00"}, "bader_charges_e": {"Si85": 2.96, "N99": -1.7, "F159": -0.87, "H160": 0.46, "sum over the atoms from the gas": -0.41}, "gap_eV": {"r²SCAN+rVV10": 3.93, "HSE06-D3(BJ)": 4.46}, "dipole_e_Å": 0.3, "other_bonds_since_the_reactants": "Si85–N100 formed"}, {"state": "the path's end", "is": "a minimum", "energy_eV": 1.31, "lengths_Å": {"Si85–F159": 1.67, "N99–H160": 1.0, "F159–H160": 1.57, "Si85–N99": 2.97}, "stiff_vibrations_per_cm": [1579, 2600, 3500, 3635], "bonded_neighbours_Å": {"Si85": "F159 1.67, N94 1.74, N79 1.80, N100 2.03, S157 2.35", "N99": "H160 1.00, H132 1.01, Si72 1.66", "F159": "Si85 1.67", "H160": "N99 1.00"}, "bader_charges_e": {"Si85": 3.0, "N99": -1.75, "F159": -0.87, "H160": 0.51, "sum over the atoms from the gas": -0.35}, "gap_eV": {"r²SCAN+rVV10": 3.95, "HSE06-D3(BJ)": 4.48}, "dipole_e_Å": 0.26, "other_bonds_since_the_reactants": "Si85–N100 formed"}]}, "structures": {"about": "Positions in Å of the reacting groups and the atoms that hold them, with the vacuum along +z. The minima and saddles are r²SCAN+rVV10's. The slab is periodic in its plane, so two bonded atoms may be printed a cell apart.", "the path's start": "Si72 -1.17 2.42 11.55; N79 1.94 1.37 11.57; Si85 1.51 2.23 13.01; N94 2.19 3.81 13.16; N99 -0.18 2.44 12.94; N100 4.56 2.45 12.93; H132 -0.48 3.17 13.60; S157 2.02 1.40 14.93; F159 -3.69 2.47 15.71; H160 -3.01 1.88 15.20", "saddle 1": "Si72 -1.21 2.40 11.52; N79 1.94 1.36 11.56; Si85 1.64 2.23 13.01; N94 2.20 3.82 13.11; N99 -0.17 2.47 12.99; N100 4.57 2.47 12.92; H132 -0.33 3.42 13.39; S157 2.11 1.37 14.89; F159 -0.72 2.76 15.44; H160 -0.51 2.00 13.86", "saddle 2": "Si72 -1.19 2.41 11.51; N79 1.94 1.38 11.62; Si85 1.61 2.20 13.18; N94 2.18 3.81 13.10; N99 -0.19 2.39 12.99; N100 4.63 2.52 12.91; H132 -0.38 3.26 13.53; S157 2.44 1.17 14.88; F159 0.63 2.68 15.26; H160 -0.69 1.71 13.64", "saddle 3": "Si72 -1.25 2.45 11.49; N79 2.05 1.38 11.68; Si85 2.28 2.05 13.32; N94 2.32 3.77 13.26; N99 -0.30 2.46 12.86; N100 4.54 2.50 12.85; H132 -0.56 3.07 13.63; S157 3.40 0.90 14.99; F159 1.16 1.66 14.49; H160 -0.12 1.53 13.20", "the path's end": "Si72 -1.25 2.46 11.51; N79 2.08 1.37 11.65; Si85 2.47 2.01 13.29; N94 2.31 3.74 13.28; N99 -0.41 2.61 12.94; N100 4.41 2.43 12.85; H132 -0.71 3.27 13.64; S157 3.45 0.91 15.12; F159 1.24 1.39 14.22; H160 0.00 1.80 13.35"}, "run_times": ["relaxations with the learned potential PET-MAD and D3(BJ) (158 atoms): 125 s on 8 vCPUs (AMD EPYC).", "search for the lowest product with the learned potential PET-MAD and D3(BJ) (160 atoms): 834 s on 16 vCPUs (AMD EPYC).", "search for the step's paths with the learned potential PET-MAD and D3(BJ) (160 atoms): 17,648 s on 16 vCPUs (AMD EPYC).", "starts for a second search with the learned potential PET-MAD and D3(BJ) (160 atoms): 604 s on 8 vCPUs (AMD EPYC).", "searches for saddles and their ends with a learned potential, and not DFT (160 atoms): 138 s on one shared H100.", "single points on a second search's paths with the learned potential PET-MAD and D3(BJ) (160 atoms): 115 s on 4 vCPUs (AMD EPYC).", "first guesses at the step's saddles with the learned potential PET-MAD and D3(BJ) (160 atoms): 542 s on 16 vCPUs (Intel Xeon).", "relaxations with a learned potential, and not DFT (160 atoms): 39 s on one shared H100.", "checks of the proposed structures with the learned potential PET-MAD and D3(BJ) (160 atoms): 27 s on 8 vCPUs (AMD EPYC).", "search for adsorbed complexes with the learned potential PET-MAD and D3(BJ), 2 runs (160 atoms): 908 to 1,209 s each on 16 vCPUs (AMD EPYC, Intel Xeon).", "single points of a molecule or a capped cluster in HSE06-D3(BJ), ωB97M-V, r²SCAN+rVV10, in a triple-zeta basis, in PySCF, 7 runs (27 to 29 atoms): 174 to 291 s each on 16 vCPUs (AMD EPYC, Intel Xeon).", "single points of a molecule or a capped cluster in HSE06-D3(BJ), ωB97M-V, r²SCAN+rVV10, in a triple-zeta basis, in PySCF (2 atoms): 10 s on 8 vCPUs (AMD EPYC)."]}